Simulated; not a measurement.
{"formula": "Na3USn2S6", "space_group": "C2/m", "property": "electric field gradients and quadrupole couplings", "method": {"name": "r²SCAN", "program": "dft", "known_error": "In our tests on 74 crystals, none a known magnet or with a U, 83 quadrupole couplings lay typically 10% from the measured ones, but small ones can be far off, and in four salts with nearly degenerate d orbitals Fe's Mössbauer splittings were mostly 1.6 to 3 times too large."}, "notes": ["The gradients are for atoms at rest. Vzz is the tensor's principal value of largest size. A coupling is the size of eQVzz/h, for the isotope's tabulated quadrupole moment Q (Stone, IAEA, INDC(NDS)-0833, 2021). A site's number counts its element's sites in the structure's order.", "Spin–orbit coupling is left out, which can move the gradients at and beside U and Sn. In our tests it moved some heavy elements' by next to nothing, and Bi's in Bi₂Se₃ by over half.", "The gradients are those of the magnetic state, whose order, uneven filling of the orbitals or slight distortion can give a site a gradient or an asymmetry that the structure's symmetry forbids. Where it makes a site's atoms differ, the largest is given. An NQR line leaves out the hyperfine field of that order, which would split it.", "The remaining notes are on the crystal's structure and ground state.", "A partly filled 5f shell has several states in r²SCAN, and a calculation can end in one that is up to 0.1 eV per atom above the lowest, with another gap and another ranking of the magnetic orders.", "The ground state's moments on uranium are the spins alone, without the orbital moments that spin–orbit coupling brings. The real moments on uranium, and their order, may be quite different, or they may vanish.", "r²SCAN puts the filled 5f levels of uranium too high and the empty ones too low, so the real gap may be much wider than r²SCAN's.", "With spin–orbit coupling a gap in r²SCAN is usually too narrow, so it needn't be nearer the real one than the gap without.", "r²SCAN can choose the wrong magnetic order, or give one to a crystal that really has none."], "values": {"sites": {"Na1": {"Vzz_1e21_V_per_m2": 0.76, "asymmetry": 0.62, "Vzz_axis": "towards a neighbouring S", "isotope": "23Na", "quadrupole_coupling_size_MHz": 1.92, "highest_NQR_line_MHz": 1.02}, "Na2": {"Vzz_1e21_V_per_m2": -0.36, "asymmetry": 0.44, "Vzz_axis": "towards a neighbouring S", "isotope": "23Na", "quadrupole_coupling_size_MHz": 0.915, "highest_NQR_line_MHz": 0.472}, "U": {"Vzz_1e21_V_per_m2": null}, "Sn": {"Vzz_1e21_V_per_m2": 0.3, "asymmetry": 0.62}, "S1": {"Vzz_1e21_V_per_m2": -4.05, "asymmetry": 0.03, "isotope": "33S", "quadrupole_coupling_size_MHz": 6.8, "highest_NQR_line_MHz": 3.4}, "S2": {"Vzz_1e21_V_per_m2": -3.5, "asymmetry": 0.07, "isotope": "33S", "quadrupole_coupling_size_MHz": 5.88, "highest_NQR_line_MHz": 2.94}}}, "structure": {"cell": {"a": 7.119, "b": 12.343, "c": 6.885, "beta": 110.37}, "sites": [["Na", "2a", 0, 0, 0], ["Na", "4g", 0, 0.3279, 0], ["U", "2d", 0, 0.5, 0.5], ["Sn", "4h", 0, 0.1654, 0.5], ["S", "4i", 0.2672, 0, 0.7255], ["S", "8j", 0.2314, 0.3457, 0.73]], "relaxed_in": "r²SCAN", "starting_structure": "a calculated one from the Alexandria database"}, "ground_state": {"method": "r²SCAN", "program": "dft", "energy_above_hull_meV_per_atom": 26, "magnetic_order": "antiferromagnetic"}, "notes_on_the_results": {"notes": ["In 10²¹ V/m², Vzz comes out as +12.2 (asymmetry 0.24) at U. That isn't given as a value, since the f shell may be partly filled, and this calculation can't be relied on for which of its orbitals are filled."]}, "run_times": {"this_property": ["r²SCAN single point with electric field gradients (24 atoms, 80 k-points, spin-polarised): 37 s on 16 vCPUs (AMD EPYC)."]}}